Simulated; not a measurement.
{"formula": "ScRh2Ge2", "space_group": "I4/mmm", "property": "orbital make-up of the electronic states", "method": {"name": "r²SCAN, with Löwdin's projections of the states", "program": "our DFT code", "known_error": "In our tests on 61 crystals, our DFT code and VASP agreed within 0.05 eV on a centre and 1 point on a share nine times in ten, but another choice of orbitals often changes a share by 10 to 60% of itself, and typically moves a centre by 0.1 eV, or by 0.3 for an early metal's d and 0.7 for a metal's p."}, "notes": ["Our DFT code projects the states on free atoms' orbitals, made orthogonal by Löwdin's method, and our own script averages over energy, so counts and shares are approximate.", "A shell's centre is the mean energy of the middle 80% of its filled states, over all its element's atoms, and its marks are the means around their 10% and 90% points. Its count includes its share of the bonds, so a formally empty shell has one too.", "Energies are from the Fermi level, and states are counted down to −12 eV, or −17 for Sc 3d, Ge 4s and Ge 4p. A shell may have gaps between its marks, so its centre is a mean and needn't be a level. Weight in a distant band can pull a mark far out, and the centre too.", "Densities of states are of both spins, and are converged to about 5%, except beside narrow peaks and in dips. Those at the Fermi level are averaged over about 0.1 eV, so beside a steep edge they take in its tail.", "The rest of the states lies in shells that aren't named, such as most elements' outer s, or in no orbital, as between the atoms. Most metals' empty p shells aren't projected on, so their neighbours' counts and shares take in part of that weight.", "The d shell of Sc is wide enough to take in part of the neighbours' states, so its weight in the filled states and at the Fermi level can be too high."], "values": {"filled_shells": {"Sc 3d": {"electrons_per_atom": 1.7, "centre_eV": -2.09, "lower_mark_eV": -6.2, "upper_mark_eV": -0.2}, "Rh 4d": {"electrons_per_atom": 8.4, "centre_eV": -3.17, "lower_mark_eV": -5.4, "upper_mark_eV": -1.4}, "Ge 4s": {"electrons_per_atom": 1.3, "centre_eV": -9.79, "lower_mark_eV": -11.4, "upper_mark_eV": -4.7}, "Ge 4p": {"electrons_per_atom": 2.9, "centre_eV": -4.12, "lower_mark_eV": -6.9, "upper_mark_eV": -1.3}}, "states_at_the_fermi_level_per_eV_per_atom": 0.48, "mean_states_per_eV_per_atom_in_ranges_from_the_fermi_level": {"−1.5 to 0 eV": 0.47, "−0.3 to 0 eV": 0.43, "0 to 0.3 eV": 0.46, "0 to 1.5 eV": 0.61}, "shares_at_the_fermi_level_percent": {"Sc 3d": 39, "Rh 4d": 35, "Ge 4p": 19, "Ge 4s": 2, "the rest": 6}, "states_at_the_fermi_level_per_eV_per_atom_of_its_element": {"Sc 3d": 0.93, "Rh 4d": 0.41, "Ge 4s": 0.023, "Ge 4p": 0.22}}, "structure": {"cell": {"a": 4.038, "c": 10.159}, "sites": [["Sc", "2a", 0, 0, 0], ["Rh", "4d", 0, 0.5, 0.25], ["Ge", "4e", 0, 0, 0.3808]], "relaxed_in": "r²SCAN", "starting_structure": "a calculated one from the Open Quantum Materials Database"}, "ground_state": {"method": "r²SCAN", "program": "our DFT code", "energy_above_hull_meV_per_atom": 84, "magnetic_order": "none"}, "notes_on_the_results": {"notes": ["Within 1.5 eV of the Fermi level the density of states, per eV and atom and averaged over about 0.1 eV, is highest (0.82) at +0.90 eV. Within 1.5 eV of the Fermi level it is lowest (0.37) at −0.60 eV."]}, "run_times": {"this_property": ["Our DFT code, r²SCAN single point with density of states (5 atoms, 10×10×10 k-mesh, 18×18×18 k-mesh for the density of states): 39 s on 4 vCPUs (Intel Xeon)."]}}